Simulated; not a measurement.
{"formula": "GdRh3C", "space_group": "Pm-3m", "property": "Mössbauer parameters", "of": {"nucleus": "155Gd"}, "method": {"name": "r²SCAN", "program": "dft", "known_error": "In our tests its isomer shifts missed 17 measured ones by 0.02 mm/s on average, of a range of 0.7."}, "notes": ["The parameters are for atoms at rest. Velocities are for the γ ray of 86.5 keV.", "The isomer shift is against a source in SmPd₃, from the density at the nucleus by a straight line that is fitted to the measured shifts of 17 sites. Thirteen of those sites are in closely related silicides, and none is in an oxide.", "The remaining notes are on the crystal's structure and ground state.", "r²SCAN can choose the wrong magnetic order in a metal."], "caution": "The crystal's structure or ground state is in some doubt; see the notes after the results.", "structure": {"cell": {"a": 4.166}, "sites": [["Gd", "1a", 0, 0, 0], ["Rh", "3c", 0, 0.5, 0.5], ["C", "1b", 0.5, 0.5, 0.5]], "relaxed_in": "r²SCAN", "starting_structure": "a calculated one from the Materials Project"}, "values": {"sites": {"Gd": {"isomer_shift_mm_per_s": 0.11, "quadrupole_coupling_mm_per_s": 0}}}, "ground_state": {"method": "r²SCAN", "program": "dft", "energy_above_hull_meV_per_atom": 7, "magnetic_order": "antiferromagnetic", "kind_of_order_is_decided_in_this_method": false}, "notes_on_the_results": {"notes": ["No hyperfine field is given, since in our tests at Eu and Gd its contact part was 3 to 8 times the whole measured field.", "The remaining notes are on the crystal's structure and ground state.", "The magnetic order is undecided, since the lowest states are too close to rank with confidence."]}, "run_times": {"this_property": ["r²SCAN single point with electric field gradients, 2 runs (10 atoms, spin-polarised): 80 s (14×14×14 k-mesh) and 2.5 min (11×11×11 k-mesh) on 16 vCPUs (AMD EPYC)."]}}